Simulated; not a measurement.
{"formula": "Mn3B4", "space_group": "Immm", "property": "relaxed structure and ground state", "method": {"name": "r²SCANh", "program": "dft", "in_general": "The crystal is relaxed with density functional theory in a plane-wave PAW code, using r²SCANh, a hybrid of r²SCAN with a tenth of exact exchange, with spin. DFT starts from a learned potential's guess (PET-MAD or PET-OMat) where that lies near the starting structure, and from the starting structure too where the guess goes far. A few collinear magnetic orders are tried wherever a moment survives, and the relaxation keeps the starting symmetry unless such an order lowers it. All this is at 0 K, for perfectly ordered crystals, without zero-point energy, spin–orbit coupling, a Hubbard U or long-range dispersion forces. Here r²SCAN relaxes each crystal first and searches its magnetic orders. r²SCANh then relaxes it again on a coarser k-mesh, and its energy is corrected to the usual mesh by the change that r²SCAN shows between the two. That leaves an error of about 2 meV per atom in an insulator, and up to 20 in a metal. Where both functionals give a crystal no moments and a gap of over 0.15 eV, and r²SCAN shows that the coarser mesh displaces its structure, that is corrected in the same way.", "caveats": ["In a magnetic alloy or element, r²SCANh has several states of the d orbitals, and one of lower symmetry may lie below this one. In our tests in HSE06 one did in four of eight such metals, by 0.04 to 0.21 eV per atom. Opposed spins can themselves lower the symmetry and reach such a state, so the difference between the two orders may be off by as much."]}, "notes": ["In a magnetic alloy or element, r²SCANh has several states of the d orbitals, and one of lower symmetry may lie below this one. In our tests in HSE06 one did in four of eight such metals, by 0.04 to 0.21 eV per atom. Opposed spins can themselves lower the symmetry and reach such a state, so the difference between the two orders may be off by as much.", "r²SCANh began from r²SCAN's result, and ran on a coarser k-mesh. Its energy is corrected to the usual mesh by the change that r²SCAN shows between the two, which in a metal leaves it uncertain by 5 to 20 meV per atom."], "values": {"volume_Å3_per_atom": 8.28, "density_g_per_cm3": 5.96, "formation_energy_eV_per_atom": -0.237, "band_gap_eV": 0.0, "magnetic_order": "ferromagnetic", "net_spin_moment_μB_per_formula_unit": 7.87, "largest_atomic_spin_moment_μB": 2.85}, "structure": {"cell": {"a": 2.942, "b": 3.044, "c": 12.947}, "sites": [["Mn", "2a", 0, 0, 0], ["Mn", "4j", 0.5, 0, 0.1872], ["B", "4i", 0, 0, 0.4337], ["B", "4j", 0.5, 0, 0.3592]], "relaxed_in": "r²SCANh", "starting_structure": "a measured one from the Crystallography Open Database", "before_relaxation": {"space_group": "Immm", "cell": {"a": 2.96, "b": 3.032, "c": 12.86}, "sites": [["Mn", "2a", 0, 0, 0], ["Mn", "4j", 0.5, 0, 0.186], ["B", "4i", 0, 0, 0.443], ["B", "4j", 0.5, 0, 0.371]]}}, "measured": ["Measured at an unlisted temperature: a = 2.960 Å, b = 3.032 Å and c = 12.860 Å (Acta Chemica Scandinavica, 1950; COD 1511484). The relaxed volume is 0.5% larger. Only the cell is compared, since that entry's coordinates are uncertain."], "notes_on_the_results": {"notes": ["Relaxed Mn₃B₄: space group Immm, 7 atoms in the primitive cell, 8.28 Å³ per atom, 5.96 g/cm³", "Neighbours: Mn1 has 12 B (8 at 2.28 and 4 at 2.37 Å) and 8 Mn (4 at 2.84, 2 at 2.94 and 2 at 3.04 Å). Mn2 has 7 B (2 at 2.18, 4 at 2.20 and 1 at 2.23 Å) and 10 Mn at 2.67 to 3.04 Å. B1 has 3 B (1 at 1.72 and 2 at 1.76 Å) and 6 Mn (2 at 2.18 and 4 at 2.28 Å). B2 has 2 B at 1.76 Å (114° apart) and 7 Mn (4 at 2.20, 1 at 2.23 and 2 at 2.37 Å).", "DFT ends in this structure both from the starting structure and from a learned potential's guess. Those two relaxations were in r²SCAN, from whose result r²SCANh went on.", "Formation energy: −0.237 eV per atom, from antiferromagnetic δ-Mn (space group Im-3m, not its usual form) and α-rhombohedral B (space group R-3m).", "Magnetism: undecided, since r²SCANh can't rank its best parallel and opposed orders. The results here are for the one that is ferromagnetic, with a net moment of 7.87 μB per formula unit (μ₀M = 1.582 T). The moments within atomic spheres, whose radii are about 0.4 of each atom's shortest bond and so grow with it, are Mn1 2.85, Mn2 2.68, B1 −0.06, B2 −0.12 μB. r²SCAN searched the magnetic orders from 19 collinear starts, and its best with opposed spins was then relaxed in r²SCANh too. In r²SCANh that lies 34 meV per Mn above parallel spins, give or take 47 on these k-meshes, which is too little to rank them. In r²SCAN itself, the best order with opposed spins lies 34 meV per Mn above parallel spins.", "r²SCAN had relaxed the crystal to 8.13 Å³ per atom.", "Band gap (r²SCANh): none, so it is a metal."]}, "run_times": {"this_calculation": ["r²SCAN single point, 14 runs: from 4 s (7 atoms, 576 k-points, light settings) to 13 s (14 atoms, 288 k-points, spin-polarised, light settings) on 4 vCPUs (AMD EPYC), summing to 1.8 min.", "r²SCAN single point, 14 runs (spin-polarised): from 5 s (14 atoms, 288 k-points, light settings) to 24 s (14 atoms, 780 k-points) on 16 vCPUs, summing to 2.1 min.", "r²SCAN relaxation, 6 runs (spin-polarised): from 7 s (7 atoms, 675 k-points, 6 steps) to 18 s (7 atoms, 1,600 k-points, 5 steps) on 16 vCPUs, summing to 70 s.", "r²SCAN relaxation (7 atoms, 243 k-points, spin-polarised, 6 steps): 15 s on 4 vCPUs (AMD EPYC).", "r²SCAN single point (7 atoms, 160 k-points, spin-polarised): 13 s on 4 vCPUs (AMD EPYC).", "r²SCANh single point, 6 runs (spin-polarised): from 38 s (7 atoms, 200 k-points) to 4.0 min (14 atoms, 100 k-points) on 16 vCPUs (AMD EPYC), summing to 12 min.", "r²SCANh relaxation, 2 runs (spin-polarised): 4.4 min (7 atoms, 200 k-points, 5 steps) and 27 min (14 atoms, 100 k-points, 9 steps) on 16 vCPUs (AMD EPYC).", "Together these used 13 vCPU-hours."]}}